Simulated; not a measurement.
{"formula": "Cu2CrS4", "space_group": "I-42m", "property": "band gap under pressure", "method": {"name": "r²SCAN+rVV10, from cells of slightly less and more volume with the shape and atoms relaxed, at 0 K", "program": "dft", "known_error": "In our tests of r²SCAN on nine mostly stiff crystals without moments, the gap's dE/d ln V was on average 1.0 eV from the measured one and its dE/dP 7 meV per GPa, though a soft crystal's error per GPa can be many times that."}, "notes": ["Its molecules, chains or layers are only weakly bound to one another, so the modulus, and any slope per GPa, is rough.", "The remaining notes are on the crystal's structure and ground state.", "r²SCAN+rVV10 puts Cu's and Ag's filled d levels too high, so such a compound's gap is typically 0.6 to 1.1 eV too narrow, and can close."], "caution": "Some of these results are doubtful; see the notes after them.", "structure": {"cell": {"a": 5.217, "c": 9.947}, "sites": [["Cu", "4c", 0, 0.5, 0], ["Cr", "2a", 0, 0, 0], ["S", "8i", 0.2299, 0.2299, 0.1286]], "relaxed_in": "r²SCAN+rVV10", "starting_structure": "a guess, made by putting other elements into another crystal's structure, and relaxing or resizing it with learned potentials"}, "values": {"gap_slope_with_pressure_meV_per_GPa": 15.5, "gap_slope_with_log_volume_eV": -0.43, "least_direct_gap_slope_with_log_volume_eV": -0.15, "hydrostatic_bulk_modulus_GPa": 28.0}, "ground_state": {"method": "r²SCAN+rVV10", "program": "dft", "energy_above_hull_meV_per_atom": 146, "band_gap_eV": 0.39, "magnetic_order": "none"}, "notes_on_the_results": {"notes": ["With 1% less and more volume (steps of 0.01 in ln V), and the shape and atoms relaxed, the pressure changes by +0.29 and −0.27 GPa, which is a bulk modulus of 28.0 GPa. Each 1% of volume changes a by 0.12% and c by 0.75%.", "The r²SCAN+rVV10 gap changes by +5 meV when squeezed and by −4 meV when stretched, so dE/d ln V is −0.43 eV and dE/dP is 15.5 meV per GPa.", "The least direct gap changes by +2 meV when squeezed and by −1 meV when stretched, so its dE/d ln V is −0.15 eV and its dE/dP is 5.5 meV per GPa.", "A slope of under 1 eV in the volume is within the method's error, so even its sign is unsure."]}, "run_times": {"this_property": ["r²SCAN+rVV10 relaxation in a fixed cell, 4 runs (7 atoms, 288 k-points): from 9 s (1 step) to 14 s (3 steps) on 16 vCPUs (Intel Xeon), summing to 43 s.", "r²SCAN+rVV10 relaxation in a fixed cell (7 atoms, 288 k-points, 1 step): 8 s on 4 vCPUs (AMD EPYC).", "r²SCAN+rVV10 single point with band energies, 3 runs (7 atoms, 200 k-points, bands at 21 k-points): 6 to 7 s each on 4 vCPUs (AMD EPYC), summing to 19 s.", "Together these used 13 vCPU-minutes."]}}